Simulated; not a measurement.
{"formula": "Co6ZnAs4", "space_group": "P-6m2", "property": "relaxed structure and formation energy", "method": {"name": "r²SCAN", "program": "dft", "known_error": "On magnetic metals in our tests, it missed measured formation enthalpies by 0.08 eV per atom and volumes by 2% on average. Its competing phases and elements may have used any of our builds. Put on one zero, their energies agreed within 0.13 meV per atom in nine of ten, but about one magnetic run in fifty ended in another state."}, "notes": ["A learned potential took the relaxation's first steps, and DFT finished it. No distortion of lower symmetry was looked for, except any that an order of spins or orbitals brings, so the crystal may be unstable against one.", "The hull is built from a list of measured and predicted phases of these elements, in the same method. Most of those were relaxed by a learned potential and then loosely by DFT, which in a few left the potential's cell as it was.", "In our tests the cohesive energies of 22 transition metals missed by 0.4 eV per atom on average, and a compound carries its elements' errors in proportion.", "The states at the Fermi level are averaged over about 0.1 eV.", "A label such as Co1 counts that element's sites, in the structure's order.", "Our list of phases has no other structure of this formula, so none was compared.", "r²SCAN puts the magnetic metals Cr, Fe and Co too low in energy beside many of their compounds, so one that has been made can seem unstable, most of all where that element is among its competing phases. In our tests, the formation energies of CoSb, Co₂P, Zr₂Co, HfCo₂, FeGe, FeSi and Cr₃Si lay about 0.1 to 0.2 eV per atom above measured ones, but those of Pt's alloys with Cr or Fe (CrPt₃, FePt, FePt₃ and Fe₃Pt) lay about as far below.", "r²SCAN can give a metal moments that are too large, or that the real one lacks, and can choose the wrong order."], "caution": "Some of these results are doubtful; see the notes after them.", "values": {"formation_energy_eV_per_atom": -0.045, "energy_above_hull_meV_per_atom": 116, "cohesive_energy_eV_per_atom": 3.8, "band_gap_eV": 0.0, "states_at_fermi_level_per_eV_per_atom": 0.41, "unenhanced_sommerfeld_coefficient_mJ_per_K2_per_mol_of_atoms": 0.97, "density_g_per_cm3": 8.6, "volume_Å3_per_atom": 12.61, "magnetic_order": "ferromagnetic", "kind_of_order_is_decided_in_this_method": false, "net_moment_μB_per_formula_unit": 2.58, "dimensions_of_bonding": 3, "is_polar": false, "nearest_neighbours_Å": {"Co–As": 2.26, "Zn–As": 2.76}, "neighbours": {"Co1": "5 As at 2.40 Å and 6 Co (2 at 2.69 and 4 at 2.72 Å)", "Co2": "4 As (2 at 2.26 and 2 at 2.35 Å), 6 Co (4 at 2.72 and 2 at 2.79 Å) and 2 Zn at 2.90 Å [CoAs₄ tetrahedron, angles 93 to 113°]", "Zn": "6 As at 2.76 Å and 6 Co at 2.90 Å [ZnAs₆ trigonal prism]", "As1": "9 Co (6 at 2.35 and 3 at 2.40 Å)", "As2": "6 Co (2 at 2.26 and 4 at 2.40 Å) and 2 Zn at 2.76 Å"}, "shortest_distances_of_other_pairs_Å": {"Zn–Zn": 3.42}, "lowest_mixture_of_other_formulas": [{"formula": "CoAs2", "space_group": "P2_1/c", "share_of_atoms": 0.545, "formation_energy_eV_per_atom": -0.277, "structure_is_from": "the Materials Project"}, {"formula": "Co", "share_of_atoms": 0.303}, {"formula": "Co2Zn3", "space_group": "P4_132", "share_of_atoms": 0.151, "formation_energy_eV_per_atom": -0.069, "structure_is_from": "our own calculations"}], "energy_above_that_mixture_meV_per_atom": 116}, "structure": {"cell": {"a": 6.849, "c": 3.415}, "sites": [["Co", "3j", 0.5358, 0.4642, 0], ["Co", "3k", 0.1973, 0.8027, 0.5], ["Zn", "1a", 0, 0, 0], ["As", "1c", "1/3", "2/3", 0], ["As", "3k", 0.817, 0.183, 0.5]], "relaxed_in": "r²SCAN", "before_relaxation": {"source": "a calculated one from the Alexandria database", "space_group": "P-6m2", "cell": {"a": 6.947, "c": 3.392}, "sites": [["Co", "3j", 0.5344, 0.4656, 0], ["Co", "3k", 0.1945, 0.8055, 0.5], ["Zn", "1a", 0, 0, 0], ["As", "1c", "1/3", "2/3", 0], ["As", "3k", 0.8136, 0.1864, 0.5]]}}, "notes_on_the_results": {"notes": ["Another state ties with parallel spins, which are shown by convention.", "Through its 5 As, Co1 shares edges with 8 Co and 2 Zn, and corners with 12 Co (Co–As–Co 120 to 134°) and 4 Zn. Through its 4 As, Co2 shares edges with 6 Co and 2 Zn, and corners with 14 Co (Co–As–Co 93 to 140°). Through its 6 As, Zn shares faces with 2 Zn, edges with 12 Co, and corners with 12 Co.", "The formation energy is relative to ferromagnetic fcc Co (lower in r²SCAN than its usual form), hcp Zn and black As (not its usual form).", "The magnetic order is undecided, since the lowest states are too close to rank with confidence."]}, "run_times": {"relaxation_and_ground_state": ["The learned potential PET-OMat, first guess at the structure, which DFT may not use (11 atoms): 7 s on 4 vCPUs (Intel Xeon).", "r²SCAN single point, 7 runs (11 atoms): from 13 s (250 k-points, light settings) to 53 s (250 k-points, spin-polarised, light settings) on 4 vCPUs (Intel Xeon), summing to 3.8 min.", "r²SCAN single point, 8 runs (spin-polarised): from 20 s (22 atoms, 5×5×5 k-mesh, light settings) to 80 s (22 atoms, 512 k-points) on 16 vCPUs (AMD EPYC), summing to 4.8 min.", "r²SCAN relaxation (11 atoms, 396 k-points, spin-polarised, 6 steps): 23 s on 16 vCPUs (AMD EPYC).", "r²SCAN single point (11 atoms, 250 k-points, spin-polarised, light settings): 2.5 min on 4 vCPUs (Intel Xeon).", "r²SCAN single point with band energies (11 atoms, 1,024 k-points, bands at 158 k-points, spin-polarised): 31 s on 16 vCPUs (AMD EPYC).", "Together these used 2.0 vCPU-hours."]}}